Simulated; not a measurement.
{"formula": "Tl2GeAs2S6", "space_group": "P-3", "property": "refractive index and optical absorption", "method": {"name": "r²SCAN+rVV10 by independent particles, moved to HSE06's gap, without excitons, local fields, phonons or spin–orbit coupling", "program": "dft", "known_error": "In our tests on 54 crystals with direct gaps over 1.2 eV, it missed the refractive index measured below the gap by 3% on average, while Abbe numbers were about a quarter too high, and absorption near the edge was often only half the measured."}, "notes": ["Local fields, which are strong in a molecule or a molecular ion, would lower the index most along its bonds, and can halve the birefringence. If p, d or f levels of Tl form a band edge, spin–orbit coupling mixes them, which can brighten a weak or forbidden transition, though not one that parity forbids, and can shrink the spread between polarisations.", "The onsets share the error of HSE06's gap. In our tests on 150 semiconductors to which it gave 1 to 4 eV, HSE06 missed the measured gap by 0.3 eV on average, and was up to about 1 eV too narrow in ionic ones.", "Coordinates of k are in the reciprocal axes of the conventional cell.", "The remaining notes are on the crystal's structure and ground state.", "Without spin–orbit coupling, a narrow gap in r²SCAN+rVV10 of a compound of Sb, Te, Hg or Tl can be too wide as well as too narrow."], "structure": {"cell": {"a": 6.52, "c": 7.103}, "sites": [["Tl", "2d", "1/3", "2/3", 0.3893], ["Ge", "1a", 0, 0, 0], ["As", "2d", "1/3", "2/3", 0.9377], ["S", "6g", 0.1166, 0.325, 0.7803]], "relaxed_in": "r²SCAN+rVV10", "starting_structure": "a calculated one from the Alexandria database"}, "values": {"refractive_index_at_long_wavelengths": 2.96, "electronic_permittivity": 8.75, "refractive_index_at_589_nm": 3.37, "refractive_index_at_589_nm_by_polarisation": {"across c": 3.53, "along c": 3.04}, "birefringence_at_long_wavelengths": 0.268, "birefringence_at_589_nm": 0.493, "abbe_number": null, "onset_of_direct_absorption_at_1_per_μm_eV": 1.49, "onset_above_band_gap_eV": 0.16, "onset_of_direct_absorption_at_10_per_μm_eV": 2.05, "direct_absorption_at_589_nm_per_μm": 12, "efficiency_of_an_ideal_solar_cell_0.5_μm_thick_by_direct_absorption_percent": 27.1}, "ground_state": {"method": "r²SCAN+rVV10", "program": "dft", "energy_above_hull_meV_per_atom": 33, "magnetic_order": "none"}, "notes_on_the_results": {"notes": ["Every transition is moved up by 0.45 eV, which makes the least direct gap 1.47 eV, as in HSE06. The band gap in HSE06 is 1.33 eV, and without phonons nothing is absorbed between the two.", "The transition across r²SCAN+rVV10's least direct gap, at a point near k = (0.06, 0, 0.5), is weak: its Kane energy 2|p|²/m is 0.28 eV, as a mean over polarisations (0.42 across c and 0.00 along c). The first transition at that point whose mean Kane energy is 1 eV or more lies 1.07 eV higher.", "Some polarisation reaches 1 per μm at 1.47 eV, and at 1.62 eV all of them do, a spread of 0.15 eV. By axis, it is first reached at 1.47 eV across c and 1.62 eV along c.", "Up to 8 eV, the mean ε₂, smoothed by 0.1 eV, has peaks of 4.8 at 2.6 eV, 10 at 4.1 eV and 12 at 5.2 eV.", "Light of 589 nm lies above the direct gap, so the index there is the real part of a complex one, which we haven't tested and which can change fast with the wavelength. The mean index doesn't rise from 656 nm to 486, where it is 3.41 and 3.25, so it has no Abbe number.", "Sunlight (AM1.5G) offers 35.3 mA/cm² above the band gap of 1.33 eV, of which a film 500 nm thick on a mirror, with no reflection at its front, absorbs 28.7 by direct transitions. With only the radiative loss of a perfect absorber with that gap, a film's efficiency would be 27.1%."]}, "run_times": {"this_property": ["HSE06 single point with band energies (11 atoms, 4×4×4 k-mesh, bands at 3 k-points): 46 s on 16 vCPUs (Intel Xeon).", "r²SCAN+rVV10 single point with independent-particle optics (11 atoms, 150 k-points, 75-point k-mesh for the optics, 102 bands, k·p interpolation between the k-points): 65 s on 4 vCPUs (Intel Xeon).", "r²SCAN+rVV10 single point with independent-particle optics (11 atoms, 150 k-points, 1 k-point for the optics, 17 empty bands): 41 s on 4 vCPUs (Intel Xeon).", "Together these used 19 vCPU-minutes."]}}